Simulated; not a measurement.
{"formula": "AgCuInGaSe4", "space_group": "I-4", "property": "quasiparticle band gap", "method": {"name": "G₀W₀ from r²SCAN with the DFT code's correction for the incomplete basis, without phonons or spin–orbit coupling, but for the values that name the coupling", "program": "The DFT code, with the basis correction from", "known_error": "In our tests on 40 compounds of Cu, G₀W₀ from r²SCAN with the basis correction and the self-energy's diagonal alone missed 26 measured band gaps by 0.3 eV on average (by 14% in the median) and by 0.8 at worst, and was too wide in 6 and too narrow in 20. It lay from 0.19 eV below to 0.78 eV above the 14 measured optical gaps, which excitons can lower, and differed from them by 7% in the median. Spin–orbit coupling was included in those tests."}, "notes": ["For the gap with spin–orbit coupling, each band edge is moved as the coupling moves it in r²SCAN."], "values": {"band_gap_eV": 0.99, "gap_type": "direct", "valence_top_at": "Γ", "conduction_bottom_at": "Γ", "least_direct_gap_eV": 0.99, "numerical_error_eV": 0.26, "quasiparticle_weight_at_valence_top": 0.68, "quasiparticle_weight_at_conduction_bottom": 0.74, "gap_between_the_same_states_in_r²SCAN_eV": 0.36, "gap_between_the_same_states_with_bare_exchange_eV": 7.9, "band_gap_with_spin_orbit_eV": 0.96, "least_direct_gap_with_spin_orbit_eV": 0.96}, "structure": {"cell": {"a": 5.872, "c": 11.291}, "sites": [["Ag", "2a", 0, 0, 0], ["Cu", "2c", 0, 0.5, 0.25], ["In", "2d", 0, 0.5, 0.75], ["Ga", "2b", 0, 0, 0.5], ["Se", "8g", 0.22, 0.2497, 0.374]], "relaxed_in": "r²SCAN+rVV10", "starting_structure": "a calculated one from the Materials Project"}, "ground_state": {"method": "r²SCAN+rVV10", "program": "dft", "energy_above_hull_meV_per_atom": 4, "band_gap_eV": 0.33, "magnetic_order": "none"}, "notes_on_the_results": {"notes": ["G₀W₀ starts from r²SCAN without rVV10, whose gap on this structure is 0.36 eV.", "On 64 k-points, with the screening and the empty bands cut off at 100 eV, G₀W₀'s gap is an unconverged 0.60 eV between the final edge states. Extrapolating the mesh, from 32 and 64 points, changes that by +0.06 eV. The DFT code's own correction for the incomplete basis, taken from two further runs on that finer mesh, one without it and one with it and with the program's own choice of bands and screening cutoff, changes it by +0.33 eV. The numerical error is about ±0.26 eV, mostly from the basis. The basis's share of that error isn't measured for this crystal, but is taken as 40% of the correction, and at least 0.25 eV.", "The compact d levels of Ag and Cu converge very slowly with the basis in GW, so where they form a band edge, the gap rests on the DFT code's correction for that basis, and may be off by a few tenths of an eV.", "As is usual, this G₀W₀ takes only the self-energy's diagonal, and linearises the quasiparticle equation. The weights Z are from the runs without the basis correction.", "The DFT code gives the quasiparticle levels and their correction for the basis, and our own scripts extrapolate them in k-points and interpolate them onto a denser mesh of k-points."]}, "run_times": {"this_property": ["G₀W₀@r²SCAN quasiparticle energies with their ground state (8 atoms, 32 k-points, 506 bands, 100 eV screening cutoff): 52 s on 4 vCPUs (AMD EPYC).", "G₀W₀@r²SCAN quasiparticle energies with their ground state (8 atoms, 4×4×4 k-mesh, 506 bands, 100 eV screening cutoff): 36 s on 16 vCPUs (AMD EPYC).", "r²SCAN+rVV10 single point with band energies, 2 runs (8 atoms, 128 k-points): 13 s (bands at 1 k-point) and 15 s (bands at 11 k-points) on 4 vCPUs (AMD EPYC).", "G₀W₀@r²SCAN quasiparticle energies without the basis correction, with their ground state (8 atoms, 4×4×4 k-mesh, 506 bands, 100 eV screening cutoff): 4.8 min on 4 vCPUs (Intel Xeon).", "G₀W₀@r²SCAN quasiparticle energies with the basis correction, with their ground state (8 atoms, 4×4×4 k-mesh, 327 bands, 100 eV screening cutoff): 4.5 min on 4 vCPUs (Intel Xeon).", "r²SCAN single point, 2 runs (8 atoms): 10 s (4×4×4 k-mesh) and 19 s (200 k-points) on 4 vCPUs (AMD EPYC).", "r²SCAN single point with band energies, 4 runs (8 atoms, 128 k-points): from 14 s (bands at 3 k-points) to 31 s (bands at 97 k-points) on 4 vCPUs (AMD EPYC), summing to 73 s.", "r²SCAN+SOC single point with band energies (8 atoms, 75 k-points, with a search for the band edges over many further k-points): 20 s on 16 vCPUs (AMD EPYC).", "Together these used 64 vCPU-minutes."]}}